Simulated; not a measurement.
{"formula": "NdMnO3", "space_group": "Pnma", "property": "Raman spectrum", "method": {"name": "harmonic modes at Γ, from force constants by displacements in r²SCAN+U", "program": "Our DFT code, with our own scripts for the modes and their symmetries", "known_error": "In our tests on 11 magnets with a gap, ten of them with a U, half of 62 measured Raman lines were met within 1.2%, and nine in ten within 3.8%."}, "notes": ["Only a few kinds of bond are examined in naming a mode's motion, so it may also stretch others.", "Scattering by magnons is left out.", "Our tests of these vibrations against measurement had no crystal with a partly filled 4f shell in the core.", "The remaining notes are on the crystal's structure and ground state.", "Nd is calculated as trivalent, with its 4f electrons held in the core, so their moment and levels are left out. Its PAW file is pslibrary's, regenerated with an added f projector that was set by agreement with VASP.", "In our tests on oxides, the gap in r²SCAN with a U missed measured ones by 0.5 eV on average, and was about as often too wide as too narrow.", "r²SCAN+U can choose the wrong magnetic order, or give one to a crystal that really has none."], "values": {"lines_allowed_by_symmetry": 24, "strongest_line_cm-1": null, "strongest_line_percent_of_area": null, "strongest_line_efficiency_1e-9_per_cm_per_sr": null, "total_efficiency_1e-9_per_cm_per_sr": null, "lines": [{"frequency_cm-1": 112, "symmetry": "Ag", "kinetic_energy_and_motion": "Nd 96%"}, {"frequency_cm-1": 116, "symmetry": "B2g", "kinetic_energy_and_motion": "Nd 98%"}, {"frequency_cm-1": 145, "symmetry": "Ag", "kinetic_energy_and_motion": "Nd 95%"}, {"frequency_cm-1": 151, "symmetry": "B3g", "kinetic_energy_and_motion": "Nd 99%"}, {"frequency_cm-1": 164, "symmetry": "B2g", "kinetic_energy_and_motion": "Nd 99%"}, {"frequency_cm-1": 173, "symmetry": "B1g", "kinetic_energy_and_motion": "Nd 95%"}, {"frequency_cm-1": 245, "symmetry": "B1g", "kinetic_energy_and_motion": "O 100%"}, {"frequency_cm-1": 259, "symmetry": "Ag", "kinetic_energy_and_motion": "O 94%"}, {"frequency_cm-1": 271, "symmetry": "B2g", "kinetic_energy_and_motion": "O 99%"}, {"frequency_cm-1": 289, "symmetry": "B3g", "kinetic_energy_and_motion": "O 100%; stretches Mn–O"}, {"frequency_cm-1": 296, "symmetry": "Ag", "kinetic_energy_and_motion": "O 100%"}, {"frequency_cm-1": 324, "symmetry": "B2g", "kinetic_energy_and_motion": "O 99%"}, {"frequency_cm-1": 332, "symmetry": "B3g", "kinetic_energy_and_motion": "O 99%"}, {"frequency_cm-1": 335, "symmetry": "Ag", "kinetic_energy_and_motion": "O 97%"}, {"frequency_cm-1": 336, "symmetry": "B1g", "kinetic_energy_and_motion": "O 97%"}, {"frequency_cm-1": 416, "symmetry": "B3g", "kinetic_energy_and_motion": "O 100%"}, {"frequency_cm-1": 446, "symmetry": "B2g", "kinetic_energy_and_motion": "O 99%"}, {"frequency_cm-1": 451, "symmetry": "B1g", "kinetic_energy_and_motion": "O 100%; stretches Mn–O"}, {"frequency_cm-1": 460, "symmetry": "Ag", "kinetic_energy_and_motion": "O 100%; stretches Mn–O"}, {"frequency_cm-1": 475, "symmetry": "Ag", "kinetic_energy_and_motion": "O 100%"}, {"frequency_cm-1": 496, "symmetry": "B2g", "kinetic_energy_and_motion": "O 100%"}, {"frequency_cm-1": 561, "symmetry": "B2g", "kinetic_energy_and_motion": "O 100%; stretches Mn–O"}, {"frequency_cm-1": 569, "symmetry": "B3g", "kinetic_energy_and_motion": "O 100%; stretches Mn–O"}, {"frequency_cm-1": 605, "symmetry": "B1g", "kinetic_energy_and_motion": "O 98%; stretches Mn–O"}], "optical_modes_by_where_symmetry_allows_them": {"Raman": "7Ag + 5B1g + 7B2g + 5B3g", "infrared": "9B1u + 7B2u + 9B3u", "neither Raman nor infrared": "8Au"}}, "structure": {"cell": {"a": 5.852, "b": 7.594, "c": 5.436}, "sites": [["Nd", "4c", 0.071, 0.25, 0.4854], ["Mn", "4a", 0, 0, 0], ["O", "4c", 0.4769, 0.25, 0.5907], ["O", "8d", 0.1838, 0.5456, 0.7145]], "relaxed_in": "r²SCAN+U (U = 1.7 eV on Mn)", "starting_structure": "a measured one from the Crystallography Open Database"}, "ground_state": {"method": "r²SCAN+U", "program": "our DFT code", "energy_above_hull_meV_per_atom": 0, "magnetic_order_without_4f_moments": "ferromagnetic"}, "notes_on_the_results": {"notes": ["The lines' areas aren't calculated. Our DFT code gives a magnet's only in a GGA, and in PBEsol without a U this one has no gap, or almost none.", "A separate calculation of its harmonic spectrum, by frozen waves, found no imaginary mode at its own wavevectors.", "The remaining notes are on the crystal's structure and ground state.", "The gap depends on the magnetic order: on the k-points of the final runs in r²SCAN+U, an order with opposed spins at +5.6 meV per Mn has a gap about 1.1 eV wider than the given order's."]}, "run_times": {"this_property": ["Our DFT code, r²SCAN+U finite-difference Γ-point phonons with their ground state (20 atoms, 160 k-points, spin-polarised): 23 min on 16 vCPUs (Intel Xeon).", "Our DFT code, PBEsol single point (20 atoms, 36 k-points, spin-polarised): 26 s on 4 vCPUs (Intel Xeon).", "Together these used 6.3 vCPU-hours."]}}